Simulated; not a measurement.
{"formula": "C16H12N2O8Zn", "space_group": "Fdd2", "property": "electric field gradients and quadrupole couplings", "method": {"name": "r²SCAN+rVV10", "program": "dft", "known_error": "In our tests on 74 crystals, 83 quadrupole couplings of various elements lay typically 10% from the measured ones, and within 25% four times in five, though small ones can be far off."}, "notes": ["The gradients are for atoms at rest. Vzz is the tensor's principal value of largest size. A coupling is the size of eQVzz/h, for the isotope's tabulated quadrupole moment Q (Stone, IAEA, INDC(NDS)-0833, 2021). A site's number counts its element's sites in the structure's order.", "Our tests had no ²H, and no ¹⁴N in a molecule. Where water or a CH₃, NH₃ or NH₄ group turns, a measured coupling is an average, and can be far smaller.", "The remaining notes are on the crystal's structure and ground state.", "The gap in r²SCAN+rVV10 is typically 20 to 30% too narrow, by our tests."], "caution": "Some of these results are doubtful; see the notes after them.", "values": {"sites": {"N": {"Vzz_1e21_V_per_m2": -1.84, "asymmetry": 0.42, "Vzz_axis": "at 83° to its shortest bond (to C)", "isotope": "14N", "quadrupole_coupling_size_MHz": 0.91, "highest_NQR_line_MHz": 0.778}, "H1": {"Vzz_1e21_V_per_m2": 2.76, "asymmetry": 0.1, "isotope": "2H", "quadrupole_coupling_size_MHz": 0.191, "highest_NQR_line_MHz": 0.148}, "H2": {"Vzz_1e21_V_per_m2": 2.72, "asymmetry": 0.13, "isotope": "2H", "quadrupole_coupling_size_MHz": 0.188, "highest_NQR_line_MHz": 0.147}, "H3": {"Vzz_1e21_V_per_m2": 2.64, "asymmetry": 0.07, "isotope": "2H", "quadrupole_coupling_size_MHz": 0.183, "highest_NQR_line_MHz": 0.14}, "H4": {"Vzz_1e21_V_per_m2": 2.8, "asymmetry": 0.01, "isotope": "2H", "quadrupole_coupling_size_MHz": 0.193, "highest_NQR_line_MHz": 0.146}, "H5": {"Vzz_1e21_V_per_m2": 2.74, "asymmetry": 0.04, "isotope": "2H", "quadrupole_coupling_size_MHz": 0.189, "highest_NQR_line_MHz": 0.144}, "H6": {"Vzz_1e21_V_per_m2": 2.74, "asymmetry": 0.1, "isotope": "2H", "quadrupole_coupling_size_MHz": 0.19, "highest_NQR_line_MHz": 0.147}, "Zn": {"Vzz_1e21_V_per_m2": 1.59, "asymmetry": 0.33, "isotope": "67Zn", "quadrupole_coupling_size_MHz": 4.68, "highest_NQR_line_MHz": 1.38}, "C1": {"Vzz_1e21_V_per_m2": 4.76, "asymmetry": 0.14}, "C2": {"Vzz_1e21_V_per_m2": 3.34, "asymmetry": 0.28}, "C3": {"Vzz_1e21_V_per_m2": -3.68, "asymmetry": 0.69}, "C4": {"Vzz_1e21_V_per_m2": 2.78, "asymmetry": 0.17}, "C5": {"Vzz_1e21_V_per_m2": 4.49, "asymmetry": 0.1}, "C6": {"Vzz_1e21_V_per_m2": -3.32, "asymmetry": 0.6}, "C7": {"Vzz_1e21_V_per_m2": 3.51, "asymmetry": 0.36}, "C8": {"Vzz_1e21_V_per_m2": 3.15, "asymmetry": 0.25}, "O1": {"Vzz_1e21_V_per_m2": 10.3, "asymmetry": 0.97, "isotope": "17O", "quadrupole_coupling_size_MHz": 6.4, "highest_NQR_line_MHz": 1.7}, "O2": {"Vzz_1e21_V_per_m2": -13.9, "asymmetry": 0.19, "isotope": "17O", "quadrupole_coupling_size_MHz": 8.6, "highest_NQR_line_MHz": 2.56}, "O3": {"Vzz_1e21_V_per_m2": -14.1, "asymmetry": 0.21, "isotope": "17O", "quadrupole_coupling_size_MHz": 8.73, "highest_NQR_line_MHz": 2.6}, "O4": {"Vzz_1e21_V_per_m2": -11.2, "asymmetry": 0.92, "isotope": "17O", "quadrupole_coupling_size_MHz": 6.93, "highest_NQR_line_MHz": 1.86}}}, "structure": {"cell": {"a": 12.28, "b": 34.5, "c": 7.14}, "sites": [["N", "16b", 0.0591, 0.1738, 0.0018], ["H", "16b", -0.0035, 0.2685, 0.4813], ["H", "16b", 0.0047, 0.2111, 0.211], ["H", "16b", 0.0391, 0.1515, 0.2687], ["H", "16b", 0.0765, 0.069, 0.8217], ["H", "16b", 0.0879, 0.125, 0.6005], ["H", "16b", 0.1289, 0.2256, 0.1019], ["Zn", "8a", 0, 0, 0.3109], ["C", "16b", 0.0481, 0.2134, 0.0792], ["C", "16b", 0.0536, 0.074, 0.2046], ["C", "16b", 0.0513, 0.144, 0.1229], ["C", "16b", 0.0585, 0.106, 0.0623], ["C", "16b", 0.0715, 0.0986, 0.8718], ["C", "16b", 0.0736, 0.1672, 0.8162], ["C", "16b", 0.079, 0.1295, 0.7496], ["C", "16b", 0.0895, 0.1999, 0.6778], ["O", "16b", 0.0464, 0.0399, 0.1346], ["O", "16b", 0.0531, 0.1949, 0.5188], ["O", "16b", 0.0581, 0.0822, 0.373], ["O", "16b", 0.1048, 0.4784, 0.9877]], "relaxed_in": "r²SCAN+rVV10", "starting_structure": "a measured one from the Crystallography Open Database"}, "ground_state": {"method": "r²SCAN+rVV10", "program": "dft", "energy_above_hull_meV_per_atom": 218, "magnetic_order": "none"}, "notes_on_the_results": {"notes": ["By Löwdin's projections, N's p orbital along the axis of Vzz holds 1.35 electrons, and the two across it 1.21 each on average. These counts move charge from anions to cations, so they compare only between sites with like neighbours, and to about 0.03 electron. In our tests an imbalance of under 0.2 electron followed the gradient poorly.", "Where the asymmetry is near 1, Vzz's sign and axis say little."]}, "run_times": {"this_property": ["r²SCAN+rVV10 single point with electric field gradients (78 atoms, 64 k-points): 46 s on 16 vCPUs (AMD EPYC).", "r²SCAN+rVV10 single point (78 atoms, 64 k-points): 58 s on 16 vCPUs (AMD EPYC).", "Together these used 28 vCPU-minutes."]}}